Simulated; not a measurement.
{"formula": "Y4NiAl3", "space_group": "P4/mmm", "property": "plasma frequency and Fermi velocity", "method": {"name": "r²SCAN", "program": "The DFT code and BoltzTraP2 26.3.1", "known_error": "In our tests on 28 metals, its plasma frequencies missed the measured ones by 13% in the median and were mostly too high, most of all in the magnets Fe and FeSn, at 1.7 and 2.6 times the measured."}, "notes": ["BoltzTraP2 interpolated the bands from 2990 irreducible k-points. The sums over the Fermi surface are at 300 K, without spin–orbit coupling. The plasma frequency is Drude's, unscreened. All electrons are taken to have one mean free path λ, which isn't calculated. Correlations that make electrons heavier are left out.", "These are the figures of the magnetic order that is given, and can change much with that order."], "caution": "The crystal's structure or ground state is in some doubt; see the notes after the results.", "values": {"plasma_frequency_eV": 2.58, "rms_fermi_velocity_1e5_m_per_s": 4.05, "resistivity_times_mean_free_path_1e-16_ohm_m2": 33.1, "lowest_plasma_frequency_eV": 2.11, "highest_plasma_frequency_eV": 2.78, "resistivity_times_mean_free_path_along_best_axis_1e-16_ohm_m2": 29.0, "resistivity_times_mean_free_path_along_worst_axis_1e-16_ohm_m2": 46.3}, "structure": {"cell": {"a": 3.508, "c": 14.537}, "sites": [["Y", "2g", 0, 0, 0.1109], ["Y", "2g", 0, 0, 0.3697], ["Ni", "1c", 0.5, 0.5, 0], ["Al", "1d", 0.5, 0.5, 0.5], ["Al", "2h", 0.5, 0.5, 0.241]], "relaxed_in": "r²SCAN", "starting_structure": "a calculated one from the Alexandria database"}, "ground_state": {"method": "r²SCAN", "program": "dft", "energy_above_hull_meV_per_atom": 71, "magnetic_order": "antiferromagnetic", "kind_of_order_is_decided_in_this_method": false}, "notes_on_the_results": {"notes": ["The plasma frequency is 2.78 eV in the ab plane and 2.11 along c, with a root mean square of 2.58. On their own k-mesh, these sums have 0.35 states per eV and atom at the Fermi level.", "The resistivity times λ is 29.0 × 10⁻¹⁶ Ω m² in the ab plane and 46.3 along c, with a harmonic mean of 33.1.", "The remaining notes are on the crystal's structure and ground state.", "The magnetic order is undecided, since the lowest states are too close to rank with confidence. Only some starts reach its moments, and DFT often gives such a metal moments that the real one lacks, so this one's may not be real."]}, "run_times": {"this_property": ["r²SCAN single point with band energies, 16 runs (16 atoms, 256 k-points, spin-polarised): from 34 s (bands at 30 k-points) to 2.0 min (bands at 320 k-points) on 16 vCPUs (Intel Xeon), summing to 24 min.", "BoltzTraP2, band interpolation and Boltzmann transport, 6 runs (16 atoms): from 3 s (14 bands, 30 irreducible k-points) to 84 s (16 bands, 2,990 irreducible k-points) on 4 vCPUs (Intel Xeon), summing to 2.0 min.", "Together these used 6.5 vCPU-hours."]}}